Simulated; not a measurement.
{"formula": "BaCaCdAs2", "space_group": "Cmc2_1", "property": "band gap", "method": {"name": "HSE06, without phonons or spin–orbit coupling, but for the values that name the coupling", "program": "dft", "known_error": "In our tests on 150 semiconductors to which it gave 1 to 4 eV, HSE06 missed the measured gap by 0.3 eV on average, and was up to about 1 eV too narrow in ionic ones."}, "notes": ["In our tests on 16 gaps under 4 eV, HSE06 with the coupling was 0.2 eV narrower than measured on average, and it can be 1 eV narrower in an ionic crystal.", "Coordinates of k are in the reciprocal axes of the conventional cell."], "values": {"band_gap_eV": 1.32, "gap_type": "indirect", "valence_top_at": "Γ", "conduction_bottom_at": "zone-boundary point k = (0, 1, 0)", "least_direct_gap_eV": 1.38, "least_direct_gap_at": "Γ", "band_gap_with_spin_orbit_eV": 1.25}, "structure": {"cell": {"a": 4.441, "b": 17.772, "c": 7.095}, "sites": [["Ba", "4a", 0, 0.1981, 0], ["Ca", "4a", 0, 0.026, 0.3092], ["Cd", "4a", 0, 0.4051, 0.1398], ["As", "4a", 0, 0.1673, 0.5283], ["As", "4a", 0, 0.4442, 0.5208]], "relaxed_in": "r²SCAN+rVV10", "starting_structure": "a calculated one, made by putting other elements into a structure from the Materials Project or the Crystallography Open Database and relaxing it with the learned potential PET-OMat"}, "ground_state": {"method": "r²SCAN+rVV10", "program": "dft", "energy_above_hull_meV_per_atom": 0, "band_gap_eV": 1.05, "magnetic_order": "none"}, "notes_on_the_results": {"notes": ["The gap with spin–orbit coupling is HSE06's, less the 0.07 eV that the coupling takes from the gap in r²SCAN on this structure."]}, "run_times": {"this_property": ["HSE06 single point with band energies (10 atoms, 48 k-points, bands at 1 k-point): 36 s on 16 vCPUs (Intel Xeon).", "r²SCAN single point, 2 runs (10 atoms): 15 s (36 k-points) and 23 s (160 k-points) on 4 vCPUs (Intel Xeon).", "r²SCAN single point with band energies, 2 runs (10 atoms, 36 k-points): 15 s (bands at 14 k-points) and 44 s (bands at 62 k-points) on 4 vCPUs (Intel Xeon).", "r²SCAN+SOC single point with band energies (10 atoms, 36 k-points, with a search for the band edges over many further k-points): 51 s on 16 vCPUs (Intel Xeon).", "Together these used 30 vCPU-minutes.", "Of these, the runs added for a study of the band edges with spin–orbit coupling (methods run: r²SCAN, r²SCAN+SOC) used 20 vCPU-minutes.", "A calculation may also rest on runs that weren't added for it."]}}